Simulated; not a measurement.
{"formula": "Mn3CoAsP3", "space_group": "Pm", "property": "magnetic ground state among collinear orders", "method": {"name": "r²SCAN", "program": "dft", "known_error": "On metals of V to Ni other than oxides and halides in our tests, it told rightly whether a magnet has a net moment or is an antiferromagnet in 82 of 96, made strong magnets' net moments 14% too large on average, and gave moments to 13 of 22 that have no magnetic order. Its competing phases and elements may have used any of our builds. Put on one zero, their energies agreed within 0.13 meV per atom in nine of ten, but about one magnetic run in fifty ended in another state."}, "notes": ["The moments are spins alone, and a site's is that within a sphere whose radius is about 0.4 of its atom's shortest bond.", "A label such as Mn1 counts that element's sites, in the structure's order.", "r²SCAN puts the magnetic metals Cr, Fe and Co too low in energy beside many of their compounds, so one that has been made can seem unstable, most of all where that element is among its competing phases.", "Plain r²SCAN's moments in the antiferromagnetic metals that we tested were about right where the measured ones are large, but 1 to 2 μB too high where those are about 2 μB or less. Plain r²SCAN also gives moments, small or large, to many metals that have no magnetic order."], "caution": "Some of these results are doubtful; see the notes after them.", "values": {"magnetic_order": "antiferromagnetic", "kind_of_order_is_decided_in_this_method": true, "net_moment_μB_per_formula_unit": 0.0, "site_moments_μB": {"Mn1": [2.52, -2.52], "Mn2": [2.37, -2.37], "Mn3": [2.19, -2.19], "Co": [0.26, -0.26], "P1": [0.1, -0.1], "P2": [0.05, -0.05]}, "list_of_orders": [{"order": "the ground state's order (spins opposed in none of the Mn1–Mn2 pairs at 2.60 Å, all at 2.77 Å and none of the Mn1–Mn3 pairs at 2.79 Å)", "energy_meV_per_magnetic_atom": -85}, {"order": "spins opposed in none of the Mn1–Mn2 pairs at 2.60 Å, none at 2.77 Å and all of the Mn1–Mn3 pairs at 2.79 Å", "energy_meV_per_magnetic_atom": -48}, {"order": "parallel spins on Mn1, Mn2 and Mn3 with Co opposed", "energy_meV_per_magnetic_atom": 0}, {"order": "spins opposed in all of the Mn1–Mn2 pairs at 2.60 Å, all at 2.77 Å and none of the Mn1–Mn3 pairs at 2.79 Å", "energy_meV_per_magnetic_atom": 29}]}, "structure": {"cell": {"a": 5.264, "b": 3.31, "c": 5.876, "beta": 90.6}, "sites": [["Mn", "1a", 0, 0, 0], ["Mn", "1a", 0.4825, 0, 0.9097], ["Mn", "1b", 0.0007, 0.5, 0.3831], ["Co", "1b", 0.4853, 0.5, 0.4899], ["As", "1a", 0.7917, 0, 0.6165], ["P", "1a", 0.3059, 0, 0.2822], ["P", "1b", 0.1934, 0.5, 0.7686], ["P", "1b", 0.6857, 0.5, 0.1311]], "relaxed_in": "r²SCAN", "starting_structure": "a calculated one, made by putting other elements into a structure from the Materials Project or the Crystallography Open Database and relaxing it with the learned potential PET-OMat"}, "ground_state": {"method": "r²SCAN", "program": "dft", "energy_above_hull_meV_per_atom": 76}, "notes_on_the_results": {"notes": ["By their coarse meshes of k-points, the list's energies can be several meV off.", "Spins are parallel out to 2.60 Å, and opposed in all of the Mn1–Mn2 pairs at 2.77 Å and in none of the Mn1–Mn3 pairs at 2.79 Å. The spins form (101) layers 1.5 to 2.4 Å apart, two up and two down.", "This is the lowest state found from 51 collinear starts. The list's distances and energies, per Mn, are from rougher runs with fewer k-points, on one structure close to the final one. With the two compared states relaxed and with the full k-points, this state lies 57 meV per Mn below the state whose large Mn spins are parallel. The list leaves out further states, from +39 up."]}}